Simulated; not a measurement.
{"formula": "Y12Ru6Bi", "space_group": "Im-3", "property": "magnetic ground state among collinear orders", "method": {"name": "r²SCAN", "program": "dft", "known_error": "On metals with no moment on V to Ni or in an f shell in our tests, it told rightly whether a magnet has a net moment or is an antiferromagnet in 4 of 7, gave moments to 7 of 18 that have no magnetic order, and made weak magnets' moments several times too large. Its competing phases and elements may have used any of our builds. Put on one zero, their energies agreed within 0.13 meV per atom in nine of ten, but about one magnetic run in fifty ended in another state."}, "notes": ["The moments are spins alone, and a site's is that within a sphere whose radius is about 0.4 of its atom's shortest bond.", "The values with spin–orbit coupling rest on a further run, with no atom moved and the spins started along c. All the others leave it out."], "caution": "Some of these results are doubtful; see the notes after them.", "values": {"magnetic_order": "ferromagnetic", "kind_of_order_is_decided_in_this_method": false, "net_moment_μB_per_formula_unit": 1.63, "magnetisation_T": 0.039, "site_moments_μB": {"Ru": 0.04}, "spin_polarisation_at_fermi_level_percent": -23, "with_spin_orbit": {"net_spin_moment_μB_per_formula_unit": 1.69}, "without_it_on_the_same_k_points": {"net_spin_moment_μB_per_formula_unit": 1.76}, "list_of_orders": [{"order": "parallel spins", "energy_meV_per_magnetic_atom": 0}, {"order": "no moments", "energy_meV_per_magnetic_atom": 1.2}]}, "structure": {"cell": {"a": 9.899}, "sites": [["Y", "24g", 0, 0.1966, 0.2998], ["Ru", "12e", 0.1211, 0, 0.5], ["Bi", "2a", 0, 0, 0]], "relaxed_in": "r²SCAN", "starting_structure": "a calculated one from the Alexandria database"}, "ground_state": {"method": "r²SCAN", "program": "dft", "energy_above_hull_meV_per_atom": 69}, "notes_on_the_results": {"notes": ["By their coarse meshes of k-points, the list's energies can be several meV off.", "The polarisation is averaged over about 0.1 eV, and is negative since it favours the minority spin.", "The magnetic order is undecided, since the lowest states are too close to rank with confidence. One of them has no moments, and the values are for another. DFT often gives a metal weak moments that the real one lacks, so this one's may not be real.", "This is the lowest state found from seven collinear starts. The list's distances and energies, per Y or Ru atom, are from rougher runs with fewer k-points, on the structure relaxed from parallel spins. With the full k-points, and relaxed only where that promised a gain, the best other state lies 0.9 meV per Y or Ru atom higher."]}}